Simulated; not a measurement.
{"formula": "CaZn2N2", "space_group": "P-3m1", "property": "relaxed structure and ground state", "method": {"name": "rev-vdW-DF2", "program": "VASP 6.6.1", "in_general": "The crystal is relaxed with density functional theory in VASP, a plane-wave PAW code, using rev-vdW-DF2, a nonlocal van der Waals functional, with spin. DFT starts from a learned potential's guess (PET-MAD or PET-OMat) where that lies near the starting structure, and from the starting structure too where the guess goes far. A few collinear magnetic orders are tried wherever a moment survives, and the relaxation keeps the starting symmetry unless such an order lowers it. All this is at 0 K, for perfectly ordered crystals, without zero-point energy, spin–orbit coupling or a Hubbard U. VASP gives the energies, forces and stresses, and our own optimiser moves the atoms and the cell, with the stress corrected for the finite cutoff."}, "structure": {"cell": {"a": 3.447, "c": 5.984}, "sites": [["Ca", "1a", 0, 0, 0], ["Zn", "2d", "1/3", "2/3", 0.3602], ["N", "2d", "1/3", "2/3", 0.742]], "relaxed_in": "rev-vdW-DF2", "starting_structure": "a calculated one from the Materials Project", "before_relaxation": {"space_group": "P-3m1", "cell": {"a": 3.446, "c": 5.99}, "sites": [["Ca", "1a", 0, 0, 0], ["Zn", "2d", "1/3", "2/3", 0.362], ["N", "2d", "1/3", "2/3", 0.7384]]}}, "values": {"volume_Å3_per_atom": 12.31, "density_g_per_cm3": 5.36, "formation_energy_eV_per_atom": -0.523, "band_gap_eV": 0.76, "least_direct_gap_eV": 0.76, "magnetic_order": "none"}, "notes_on_the_results": {"notes": ["Relaxed CaZn₂N₂: space group P-3m1, 5 atoms in the primitive cell, 12.31 Å³ per atom, 5.36 g/cm³", "Neighbours: Ca has 6 N at 2.52 Å and 6 Zn at 2.93 Å [CaN₆ octahedron, angles 86 to 94°]. Zn has 4 N (3 at 2.08 and 1 at 2.28 Å), 3 Zn at 2.60 Å and 3 Ca at 2.93 Å [ZnN₄ tetrahedron]. N has 4 Zn (3 at 2.08 and 1 at 2.28 Å) and 3 Ca at 2.52 Å. The shortest Ca–Ca distance is 3.45 Å.", "Formation energy: −0.523 eV per atom, from fcc Ca (space group Fm-3m), hcp Zn (space group P6_3/mmc) and N₂ molecules.", "Magnetism: no moments survive from a start with parallel spins.", "Band gap (rev-vdW-DF2): 0.76 eV, direct, at Γ."]}, "run_times": {"this_calculation": ["VASP, rev-vdW-DF2 single point, 3 runs (5 atoms): from 20 s (81 k-points, spin-polarised, light settings) to 36 s (576 k-points) on 16 vCPUs (AMD EPYC), summing to 88 s.", "The learned potential PET-OMat, finite-difference Hessian to precondition DFT's relaxation (5 atoms): 7 s on 4 vCPUs (Intel Xeon).", "VASP, rev-vdW-DF2 relaxation (5 atoms, 196 k-points, 4 steps): 69 s on 16 vCPUs (AMD EPYC).", "VASP, rev-vdW-DF2 single point with band energies (5 atoms, 375 k-points, bands at 241 k-points): 48 s on 16 vCPUs (AMD EPYC).", "Together these used 55 vCPU-minutes."]}}